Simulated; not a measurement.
{"step": "Si2Cl6* → 2 SiCl3*", "face": "δ-Ni₂Si(100)", "about": "Part of a network of reactions for the thermal atomic layer deposition of Ni2Si on itself. The slab was cut from the crystal at rev-vdW-DF2's lattice (a = 5.016, b = 3.715, c = 7.040 Å), and is 6.9 Å thick, with its lowest 44% of atoms held and Ni outermost. In rev-vdW-DF2 it had the lowest surface energy, by only 1 to 3%, of 57 endings of 9 low-index faces that aren't polar, each in its smallest cell, at chemical potentials midway between those of the film's equilibria with its two neighbouring solids. In rev-vdW-DF2's tests of this slab with Cl, CO and an adatom, a finer k-mesh than the energies' moved an energy of adsorption by up to 0.007 eV (0.5%), a wider cell (where the site was the same) by 0.009 eV (0.7%), and more held layers by 0.07 eV (5.0%), where the percentages are of those energies' mean size. The film is taken to be this form of the crystal, though it may grow in another, or be amorphous.", "method": "Plane-wave PAW DFT in our DFT code. rev-vdW-DF2 made the structures and vibrations, from starts that learned potentials proposed, and r²SCAN+rVV10, optB88-vdW and RPBE are single points on those structures. optB88-vdW is close kin to rev-vdW-DF2, so their agreement shows little, and RPBE has no dispersion, so it binds large fragments too weakly. A star marks what is adsorbed. Each fragment is alone in its cell on a clean face, where a film that grows is crowded and rough. Energies are electronic, with no zero-point energy unless they say so. The slab is Ni48Si24, with its lowest 32 atoms held, in a cell of 1.05 nm² by 25 Å, with a dipole correction. Its k-mesh is 2×2 shifted for structures and 3×3 for energies, which are extrapolated from a Gaussian smearing of 0.2 eV. Each energy had a search for lower electronic states. rev-vdW-DF2's also tested for a magnet, and the other methods have spin only where it found one. Wavenumbers are with the slab held still, so by the reduced mass the stretch of a bond to one of its atoms is too low, by up to about half where that atom is much the lighter. Reactants and products are each at their lowest found, and apart, from runs that aren't among those timed here. For a metal complex that any cycle doses, a whole silane, H2, O2, O3 and N2O, that is only among the forms in which it lands from the gas. Free molecules and solids were relaxed in rev-vdW-DF2 too, in cells and meshes of their own, and each method has one cutoff for them and the slab. Atoms count as bonded within 1.22 times the sum of their covalent radii plus 0.1 Å, and hollows of different stacking aren't told apart.", "search": "The learned potential PET-MAD began 36 scans and 80 guesses with the bonds half made, and refined the lowest, which it also tried at 24 other places. Another learned potential climbed from 32 copies of the lowest tops. DFT tried 2 of the lowest paths, and a lower one may exist. Moves between sites and conformers are taken to be faster than the step. One calculator jumped between all these structures, which is the likely cause of any warning on its trajectory's energy.", "known_errors": ["Against 15 barriers of small molecules on Ru, Rh, Ir and NiAl, derived from measurements (three are those of functionals that match molecular beams, one of them RPBE), the mean absolute error was 0.41 eV (46% of the mean size) in rev-vdW-DF2, 0.50 (55%) in r²SCAN+rVV10, 0.35 (39%) in optB88-vdW and 0.16 (18%) in RPBE. On average rev-vdW-DF2 put the 7 from the gas 0.56 eV (77%) too low, the 5 splittings on the surface 0.29 eV (31%) too low and the 3 recombinations 0.28 eV (22%) too high. In rev-vdW-DF2, 29 differences between them of over 0.2 eV (0.87 on average) were 58% off, and 86% had the right sign. So rev-vdW-DF2 missed our pass mark (0.2 eV and 25%, with differences under 50% off and 85% right in sign). RPBE met it. Trends between faces are barely tested. No measured case had a halogen, a precursor or a large ligand, or was on Mo or a silicide.", "A random 162 steps were searched again on PET-MAD alone, about three times as hard and from another seed. In rev-vdW-DF2 its top was over 0.1 eV lower (about 14% of a typical barrier) in 24, and that much higher in 11. Only 10 of the lower ones were converged saddles that lead to the products, and those were at most 0.5 eV lower.", "As a test of the program alone, VASP made r²SCAN+rVV10 single points on the same structures for 1099 steps of smaller fragments without spin. Its barriers differed from our DFT code's by a mean 0.004 eV (0.6% of their mean size), and by at most 0.03."], "outcome": "On the lowest proposed path DFT couldn't converge this step's saddle, so the barrier is only an estimate, which may be too high or too low. The top is no stationary point: DFT relaxed it with its reacting coordinates held where PET-MAD's path was highest, and with springs on any other bond within the adsorbate that was about to part. Its distances from the slab were held too, as a first relaxation slid away from that point or was otherwise unsound. ", "reaction_energy_eV": {"rev-vdW-DF2": -2.08, "r²SCAN+rVV10": -2.19, "optB88-vdW": -1.97, "RPBE": -1.87, "range": "0.32 eV, 16% of their mean size (0.22 eV without RPBE)", "signs": "agree"}, "in_rev-vdW-DF2": {"apart": {"Si2Cl6*": "Cl to 1 Ni (×2)", "SiCl3*": "Si to 2 Ni; Cl to 1 Ni"}, "at_the_top": {"bonds_to_the_slab_Å": {"Cl1–Ni(s)": [2.37], "Si2–Ni(s)": [2.34], "Cl4–Ni(s)": [2.37], "Cl6–Ni(s)": [2.26]}, "own_bonds_Å": {"Cl1–Si2": 2.35, "Si2–Cl3": 2.13, "Si2–Cl4": 2.21, "Si2–Si5": 2.55, "Si5–Cl6": 2.12, "Si5–Cl7": 2.04, "Si5–Cl8": 2.06}, "bader_charge_e": -0.41, "bader_charges_e": {"Cl1": -0.55, "Si2": 1.6, "Cl3": -0.69, "Cl4": -0.64, "Si5": 1.99, "Cl6": -0.68, "Cl7": -0.71, "Cl8": -0.73}, "work_function_eV": {"clean": 4.95, "with_it": 5.08}, "d_band_centre_of_the_bonded_atoms_when_clean_eV": -1.43, "largest_move_of_a_slab_atom_Å": 0.31}}, "notes": ["Si2Cl6* is taken as it lands from the gas, with no full bond from its Si to the slab. A form with one may be much lower, and may be the one in which it lands on another face.", "In RPBE the reactant lies above the free molecule at this structure, so that method's rates here mean little."], "run_times": ["a search for a fragment's poses with the learned potential PET-MAD (80 atoms): 563 s on 16 vCPUs (AMD EPYC).", "a search for a step's saddles with the learned potential PET-MAD (80 atoms): 3,646 s on 16 vCPUs (AMD EPYC).", "rev-vdW-DF2 search for a saddle and its ends in our DFT code, with the learned potential PET-MAD choosing the steps, 2 runs (80 atoms): 885 to 6,067 s each on 16 vCPUs (Intel Xeon).", "rev-vdW-DF2 relaxation of a slab in our DFT code (72 atoms): 23 s on 16 vCPUs (AMD EPYC).", "rev-vdW-DF2 single point on a slab in our DFT code, with a search for lower electronic states, 3 runs (72 to 80 atoms): 17 to 726 s each on 16 vCPUs (AMD EPYC, Intel Xeon).", "r²SCAN+rVV10 single point on a slab in our DFT code, with a search for lower electronic states, 2 runs (72 to 80 atoms): 100 to 146 s each on 16 vCPUs (AMD EPYC).", "optB88-vdW single point on a slab in our DFT code, with a search for lower electronic states, 2 runs (72 to 80 atoms): 37 to 162 s each on 16 vCPUs (AMD EPYC, Intel Xeon).", "RPBE single point on a slab in our DFT code, with a search for lower electronic states, 2 runs (72 to 80 atoms): 30 to 67 s each on 16 vCPUs (AMD EPYC, Intel Xeon).", "searches for saddles and their ends with a learned potential, and not DFT (80 atoms): 20 s on one shared H100.", "rev-vdW-DF2 relaxation of a held top in our DFT code, with the learned potential PET-MAD choosing the steps (80 atoms): 92 s on 16 vCPUs (Intel Xeon).", "rev-vdW-DF2 force constants of an adsorbate by finite differences in our DFT code, 2 runs (80 atoms): 324 to 371 s each on 16 vCPUs (AMD EPYC)."]}